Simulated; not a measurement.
{"molecule": "RuOCl", "what": "The cross section and rate for the ionisation of chlorooxoruthenium by electrons, with its polarisability, in the gas", "formula": "ClORu", "about": "Each species is calculated as one molecule in vacuum, in its lowest form found. Molecules are chosen to fill series, and some have never been made.", "series": ["The ions of MOCl, in the gas", "The ions of Ru(O)X, in the gas", "The ions of RuOₙCl, in the gas", "The ions of RuOClₙ, in the gas"], "method": {"structure": "The lowest form found of the neutral, a quartet, from starts that the learned potential OrbMol-v2 proposed. It was relaxed in ωB97X-D3(BJ), in PySCF.", "cross_section": "The binary-encounter-Bethe (BEB) model of Kim and Rudd (Phys. Rev. A 50, 3954), a formula with no fitted constant, on the binding and kinetic energies of Hartree–Fock orbitals from PySCF 2.15.1. Those are in def2-TZVP. The level with the largest share (85%) of the orbital that ωB97X-D3(BJ)'s ion lacks is moved to ωB97M-V's vertical ionisation energy, as is any that lies above that, and the others keep Hartree–Fock's energies, which are often too deep. The rates depend strongly on those levels, so they're rougher than the peak. It's the total over all the ions that a collision gives, but leaves out excitation followed by autoionisation. Orbitals of like energies are listed together. Atoms beyond Ne have that basis uncontracted, and SBKJC core potentials, after Huo and Kim (Chem. Phys. Lett. 319, 576). Ionisation from those cores is left out.", "on_G₀W₀'s_levels": "The same sum, on ωB97X-D3(BJ)'s orbitals in that basis, with their binding energies from PySCF's G₀W₀ (density-fitted, by analytic continuation), and with no level moved. Each estimates a band of the photoelectron spectrum, without spin–orbit coupling, though beyond about 20 eV a real band often breaks up into satellites. Levels that DFT puts deeper than 40 eV only keep DFT's energies, and are marked so. A level's make-up is Löwdin's, in the free atoms' orbitals. Each spin has levels of its own, which only roughly stand for the ion's multiplets.", "dipole_and_polarisability": "ωB97M-V without its VV10 term, in PySCF, with all electrons in x2c-TZVPPall and diffuse functions. The polarisability is the electronic part alone, from the dipole in small static fields."}, "checks_against_measurements": ["On 1 measured peak cross section of a transition metal's compound, BEB on Hartree–Fock's levels is off by 0.30 Å² (2.0%), but that is too few to judge. BEB on G₀W₀'s levels is off by 9.7%.", "The rates, and the cross sections away from the peak, aren't checked.", "On 23 measured first photoelectron bands of transition metals' compounds (mostly closed shells), G₀W₀ is off by a mean of 0.25 eV (2.6%) and at most 0.7 eV, which passes the limit of 5% that was set beforehand. Their deeper levels aren't checked.", "On 16 measured polarisabilities (of hydrides, halides, three metallocenes and OsO4), ωB97M-V is off by a mean of 0.31 Å³ (3.6%), which passes the limit of 6% that was set beforehand, as do its trends. It had no case like this one, so this counts as unchecked."], "doubts": ["Some of these results are doubtful; see the notes after them."], "vertical_ionisation_energy_eV": {"ωB97M-V": 9.65, "PBE0-D3(BJ)": 9.64, "r²SCAN-D4": 9.52, "B2GP-PLYP-D3(BJ)": 9.33, "CCSD(T)": 9.5}, "Hartree–Fock_orbitals_[binding_eV,kinetic_eV,electrons]": [[10.9, 49.3, 1, "moved to the ionisation energy"], [11.0, 44.7, 1], [11.3, 43.0, 1], [11.6, 32.9, 1], [11.9, 24.1, 1], [12.8, 63.3, 1], [12.9, 42.3, 1], [13.1, 31.9, 1], [13.2, 45.1, 1], [14.6, 57.0, 1], [15.1, 63.1, 1], [15.2, 53.9, 1], [15.7, 70.8, 1], [16.2, 60.4, 1], [17.5, 69.6, 1], [18.2, 62.4, 2], [28.4, 15.7, 2], [33.6, 81.7, 1], [35.1, 84.6, 1], [59.1, 60.1, 3], [65.7, 60.0, 2], [67.1, 59.7, 1], [87.1, 37.3, 1], [92.9, 37.1, 1], [560.5, 794.6, 2]], "BEB_cross_section_Å²": {"10 eV": 0.0181, "12 eV": 0.221, "15 eV": 1.17, "20 eV": 3.11, "30 eV": 5.84, "50 eV": 8.18, "70 eV": 8.8, "100 eV": 8.76, "200 eV": 7.25, "500 eV": 4.42, "1000 eV": 2.72}, "its_peak": {"eV": 82, "Å²": 8.87}, "BEB_rate_coefficient_for_Maxwellian_electrons_m³_per_s": {"kT = 2 eV": {"value": 1.7e-16, "with_the_methods'_highest_and_lowest_ionisation_energies": [1.7e-16, 1.9e-16]}, "kT = 3 eV": {"value": 1.6e-15, "with_the_methods'_highest_and_lowest_ionisation_energies": [1.6e-15, 1.6e-15]}, "kT = 5 eV": {"value": 1.1e-14, "with_the_methods'_highest_and_lowest_ionisation_energies": [1.1e-14, 1.1e-14]}, "kT = 10 eV": {"value": 5.9e-14, "with_the_methods'_highest_and_lowest_ionisation_energies": [5.9e-14, 5.9e-14]}}, "on_G₀W₀'s_levels": {"G₀W₀_levels_[binding_eV,kinetic_eV,electrons,make-up]": [[9.4, 55.5, 1, "38% Ru 4d, 26% O 2p"], [9.7, 65.9, 1, "42% Ru 4d, 29% Cl 3p"], [9.8, 53.9, 1, "58% Ru 4d, 37% Cl 3p"], [10.8, 58.2, 1, "55% Ru 4d, 28% Cl 3p"], [11.1, 42.2, 1, "61% Cl 3p, 30% Ru 4d"], [11.4, 30.1, 1, "83% Cl 3p"], [11.9, 40.9, 2, "55% Cl 3p, 30% Ru 4d"], [12.2, 36.3, 1, "60% Cl 3p, 28% O 2p"], [12.6, 45.3, 1, "52% Ru 4d, 42% Cl 3p"], [13.0, 54.5, 1, "56% O 2p, 38% Ru 4d"], [13.2, 49.2, 1, "50% Ru 4d, 38% Cl 3p"], [13.7, 46.6, 1, "35% Ru 4d, 33% O 2p"], [14.1, 66.5, 1, "56% O 2p, 31% Ru 4d"], [14.9, 63.3, 2, "50% O 2p, 43% Ru 4d"], [15.2, 59.7, 1, "45% Ru 4d, 42% O 2p"], [24.4, 16.0, 2, "92% Cl 3s"], [28.1, 83.7, 1, "84% O 2s"], [29.5, 85.4, 1, "86% O 2s"], [53.8, 60.7, 2, "100% Ru 4p", "DFT's"], [55.7, 60.2, 3, "98% Ru 4p", "DFT's"], [57.1, 59.8, 1, "97% Ru 4p", "DFT's"], [77.8, 37.4, 1, "98% Ru 4s", "DFT's"], [79.7, 37.5, 1, "98% Ru 4s", "DFT's"], [524.3, 793.9, 2, "100% O 1s", "DFT's"]], "BEB_cross_section_Å²": {"10 eV": 0.0523, "12 eV": 0.466, "15 eV": 1.84, "20 eV": 4.27, "30 eV": 7.37, "50 eV": 9.92, "70 eV": 10.5, "100 eV": 10.4, "200 eV": 8.49, "500 eV": 5.11, "1000 eV": 3.13}, "its_peak": {"eV": 78, "Å²": 10.6}, "BEB_rate_coefficient_for_Maxwellian_electrons_m³_per_s": {"kT = 2 eV": 2.9e-16, "kT = 3 eV": 2.4e-15, "kT = 5 eV": 1.5e-14, "kT = 10 eV": 7.6e-14}, "agreement": "Its first level, at 9.44 eV, is 2% below ωB97M-V's vertical ionisation energy. Its peak is 19% above that on Hartree–Fock's levels, and its rate at kT = 3 eV is 53% above theirs."}, "in_ωB97M-V": {"dipole_moment_D": 2.8, "mean_polarisability_Å³": 8.23}, "atoms_in_ωB97X-D3(BJ)_Å": "Ru 0.000 0.000 0.000; O -0.359 -1.620 0.086; Cl 1.747 0.980 0.971", "notes_on_the_results": {"doubts": ["The methods disagree on the spin of RuOCl: the doublet is lower in ωB97M-V, by up to 0.06 eV. The relaxed RuOCl is taken as the quartet in every method.", "The run of RuOCl⁺ at the neutral's structure with spin–orbit coupling didn't converge in its own spin, so its values lack that shift."]}, "run_times": ["ωB97X-D3(BJ) relaxations of a neutral species, with its vibrations, and its single points in four functionals and with spin–orbit coupling, and its ions at that structure, its Hartree–Fock orbitals and its dipole in small fields, in PySCF (3 atoms): 895 s on 4 vCPUs (Intel Xeon).", "ωB97X-D3(BJ) single points of a neutral and its cation, with the neutral's Hartree–Fock orbitals and G0W0 levels, in PySCF (3 atoms): 45 s on 4 vCPUs (Intel Xeon)."]}